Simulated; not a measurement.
{"what": "The passage of one Ag atom through monolayer 1T-TiS₂ with two S vacancies, one in each face and as close as they can be.", "series": ["Metals through monolayer 1T-TiS₂ with two S vacancies, one in each face and as close as they can be (the metal changes)", "Ag through openings in monolayer 1T-TiS₂ (the opening changes)", "Ag through sheets with two chalcogen vacancies, one in each face and as close as they can be (the sheet changes)"], "method": "Plane-wave PAW DFT in our DFT code, with a smooth cutoff about 420 eV, Gaussian smearing of 0.05 eV, a dipole correction and a search for lower electronic states at each minimum and top. Structures, and every value that names no other method, are from r²SCAN+rVV10 on a shifted 2×2 k-mesh, at its own lattice constant. The values of HSE06+rVV10, rev-vdW-DF2, RPBE are single points at those structures, and not their own minima or saddles. HSE06's rVV10 has our DFT code's own fitted damping. RPBE has no dispersion. Each value under energies includes the change that r²SCAN+rVV10 gave on a shifted 4×4 k-mesh. The periodic cell is neutral, with one guest, and the sheet free-standing, with no substrate, metal film or field. Energies are static, with no zero-point or thermal terms, and with collinear spin and no spin–orbit coupling.", "search": "The learned potential PET-MAD-S 1.6 proposed the structures: it dropped the atom on up to ten spots of each face (or of one, where they're alike) and put it at 16 random places in the sheet, all within 3.2 Å of the defect's middle, and relaxed 8 ways through, of which 1 had its minima relaxed in DFT. The minima and tops given here were then relaxed in r²SCAN+rVV10, with every atom free and the cell fixed, the tops by a climbing elastic band. The atom was also dropped into the widest channel in r²SCAN+rVV10 itself. The path is the lowest over all those hops, which may be joined through copies by symmetry. Hops that looked far lower than the highest weren't climbed. No path was tried on which the atom stays behind in place of one of the sheet's, so a lower route may exist.", "lab_check": "The barriers are unchecked, as we found no measured one for a metal's passage through a known opening. Against related measurements, mostly on supported sheets or bulk crystals, r²SCAN+rVV10 missed two of our marks. Taking a top under the free atom's energy plus 0.3 eV as passable, it gave 4 of 5 reported outcomes (3 of them inferred with DFT's help), but not the only one that was blocked, Au at bilayer silica. For K on graphene it gave a binding 46% (0.46 eV) stronger, and a height just over 7% lower, than those on graphite, against marks of 25% and 7%. It met our marks on 6 bond lengths in graphene's holes (1.2% off on average; 4 are EXAFS fits of N-doped carbon powders) and on adatoms' sites and magnetism (5 of 6 right, but not Co's site).", "known_errors": "The search can miss a lower path or minimum. A second one, with other random starts and twice the effort, moved 5 of 58 random cases' barriers by over 0.1 eV: one down by 0.4 eV (53%), and four up by 8 to 14%. Another learned potential led DFT to a barrier over 0.1 eV lower in 2 of 27 (by 4 to 5%), and to such a deeper minimum in 1 of 28 (by 7% of its binding). Cells about twice as large moved 10 barriers by 0.05 eV on average (1.5% of their mean, but 45% of the smallest), and their binding energies by up to 7%, though the cases that depend most on the k-mesh weren't among them. In 4 cases VASP, on the same structures, differed by up to 0.02 eV in the barrier (at most 8%) and up to 0.13 eV in the binding energy (29% of that one).", "definitions": "A minimum counts if the guest has pulled none of the sheet's atoms from its place and lies within 4.0 Å of the defect's axis, or else only where no other was found. A landing is the lowest such one that an atom dropped from that side relaxed into, which can lie within the sheet, or at which the proposed paths stopped at over 1.9 Å from the middle on that side, if the way from there has the same top. A barrier is the path's top over that landing, so it leaves out the energy to get away again afterwards. The binding energy is the free atom's and the empty sheet's, less that of the deepest minimum that counts, which needn't lie on the path. A height is over the sheet's middle plane, as that lies about the atom. The solid metal is fcc Ag.", "empty_sheet": {"cell": "Ti16S30", "unstrained_lattice_constant_A": 3.411, "faces_are_alike": true, "widest_straight_channel_radius_to_the_nuclei_A": 2.22, "cell_moment_muB": {"r²SCAN+rVV10": 4.0, "HSE06+rVV10": 4.0, "rev-vdW-DF2": 3.29, "RPBE": 3.78}, "work_function_of_the_upper_face_eV": 5.61, "about": "This is the lowest form that was found from starts near the plain cut. One whose atoms have hopped to other sites could be lower.", "largest_move_as_the_opening_relaxed_A": 0.51}, "free_atom_moment_muB": {"r²SCAN+rVV10": 1.0, "HSE06+rVV10": 1.0, "rev-vdW-DF2": 1.0, "RPBE": 1.0}, "energies": {"barrier_from_above_eV": {"r²SCAN+rVV10": 1.2, "HSE06+rVV10": 1.21, "rev-vdW-DF2": 1.08, "RPBE": 1.26}, "binding_energy_eV": {"r²SCAN+rVV10": 2.45, "HSE06+rVV10": 2.31, "rev-vdW-DF2": 2.22, "RPBE": 1.42}, "top_over_the_free_atom_eV": {"r²SCAN+rVV10": -1.25, "HSE06+rVV10": -1.1, "rev-vdW-DF2": -1.13, "RPBE": -0.16}, "deepest_minimum_over_the_solid_metal_eV": {"r²SCAN+rVV10": 0.71}, "top_over_the_solid_metal_eV": {"r²SCAN+rVV10": 1.91}, "deepest_minimum_over_an_adatom_on_the_perfect_sheet_eV": {"r²SCAN+rVV10": -0.29, "HSE06+rVV10": -0.43, "rev-vdW-DF2": -0.34, "RPBE": -0.12}, "top_over_an_adatom_on_the_perfect_sheet_eV": {"r²SCAN+rVV10": 0.91, "HSE06+rVV10": 0.77, "rev-vdW-DF2": 0.74, "RPBE": 1.14}}, "agreement": {"barrier_from_above": "The 4 functionals span 0.18 eV (15% of r²SCAN+rVV10's value), and agree on the sign.", "binding_energy": "The 4 functionals span 1.03 eV (42% of r²SCAN+rVV10's value), and agree on the sign.", "top_over_the_free_atom": "The 4 functionals span 1.09 eV (87% of r²SCAN+rVV10's value), and agree on the sign."}, "rates": {"about": "log₁₀ of the passages a second of an atom at the upper landing, by Arrhenius's law with an assumed, and not calculated, attempt frequency of 10¹³ per second. It leaves out getting away on the far side, and the atom's leaving by easier ways.", "at_100_C": {"r²SCAN+rVV10": -3.2, "HSE06+rVV10": -3.3, "rev-vdW-DF2": -1.6, "RPBE": -4.0, "spread_in_decades": 2.4}, "at_400_C": {"r²SCAN+rVV10": 4.0, "HSE06+rVV10": 3.9, "rev-vdW-DF2": 4.9, "RPBE": 3.6, "spread_in_decades": 1.3}}, "landing_from_above": {"height_A": 1.65, "nearest_neighbours_A": {"Ti": [2.75, 2.76, 2.88]}, "guest_hirshfeld_moment_muB": 0.0, "guest_bader_charge_e": -0.19, "largest_move_of_a_sheet_atom_A": 0.18, "cell_moment_muB": {"r²SCAN+rVV10": 3.0, "HSE06+rVV10": 3.0, "rev-vdW-DF2": 2.38, "RPBE": 2.79}, "work_function_of_the_upper_face_eV": 5.44}, "top_of_the_path": {"height_A": -0.0, "nearest_neighbours_A": {"S": [2.49, 2.5], "Ti": [2.61, 2.61, 3.24]}, "guest_hirshfeld_moment_muB": 0.04, "guest_bader_charge_e": 0.24, "largest_move_of_a_sheet_atom_A": 0.45, "cell_moment_muB": {"r²SCAN+rVV10": 3.0, "HSE06+rVV10": 5.0, "rev-vdW-DF2": 2.17, "RPBE": 2.74}, "about_the_moments": "On so coarse a k-mesh a hybrid can give a sheet with little or no gap a false moment.", "work_function_of_the_upper_face_eV": 5.59, "energy_of_bending_the_sheet_alone_eV": 0.98}, "path": {"about": "From above to below, in r²SCAN+rVV10, without the finer mesh. Energies count from the landing from above, and the images' include the smearing's entropy.", "steps": [{"minimum_eV": 0.0, "height_A": 1.65, "nearest_neighbours_A": {"Ti": [2.75, 2.76, 2.88]}}, {"hop": "climbed", "top_eV": 1.2, "images_height_A": [1.65, 1.39, 0.73, -0.0, -0.58, -1.1, -1.49, -1.65], "images_eV": [0.0, 0.28, 1.0, 1.2, 1.08, 0.69, 0.12, 0.0], "images_cell_moment_muB": [3.0, 3.0, 5.0, 3.0, 3.0, 3.0, 3.0, 3.0]}, {"minimum_eV": 0.0, "height_A": -1.65, "nearest_neighbours_A": {"Ti": [2.75, 2.76, 2.88]}}], "crosses_this_far_from_the_axis_A": 0.0}, "structures": {"about": "Cartesian positions in Å, from r²SCAN+rVV10, of the guest and of 24 of the sheet's atoms about its way.", "cell": [[13.645, 0.0, 0.0], [-6.822, 11.817, 0.0], [0.0, 0.0, 17.0]], "empty": ["Ti -1.10 1.92 0.00", "Ti -2.64 4.57 0.00", "S -0.89 3.58 1.48", "S -2.65 2.56 -1.48", "Ti 2.64 -4.57 0.00", "Ti 1.10 -1.92 0.00", "S 2.65 -2.56 1.48", "S 0.89 -3.58 -1.48", "Ti 2.85 1.65 -0.14", "S 4.23 0.52 1.38", "S 2.38 -0.47 -1.25", "Ti 0.89 4.48 -0.01", "S 2.57 3.41 1.38", "S 0.79 2.30 -1.25", "Ti 4.32 -1.47 -0.01", "S 4.38 2.52 -1.50", "S -4.38 -2.52 1.50", "Ti -4.32 1.47 0.01", "S -2.38 0.47 1.25", "S -4.23 -0.52 -1.38", "Ti -0.89 -4.48 0.01", "Ti -2.85 -1.65 0.14", "S -0.79 -2.30 1.25", "S -2.57 -3.41 -1.38"], "landing_from_above": ["Ag 0.73 0.42 1.63", "Ti -0.96 1.87 0.01", "Ti -2.63 4.54 0.00", "S -0.85 3.55 1.47", "S -2.61 2.51 -1.44", "Ti 2.62 -4.55 0.00", "Ti 1.14 -1.77 0.00", "S 2.64 -2.51 1.47", "S 0.86 -3.52 -1.45", "Ti 2.70 1.56 -0.14", "S 4.21 0.50 1.37", "S 2.48 -0.50 -1.39", "Ti 0.89 4.51 -0.04", "S 2.54 3.40 1.38", "S 0.81 2.40 -1.39", "Ti 4.35 -1.49 -0.05", "S 4.32 2.50 -1.45", "S -4.39 -2.53 1.52", "Ti -4.26 1.47 0.01", "S -2.39 0.46 1.27", "S -4.23 -0.52 -1.36", "Ti -0.86 -4.43 0.00", "Ti -2.85 -1.65 0.18", "S -0.80 -2.31 1.26", "S -2.57 -3.40 -1.37"], "top_of_the_path": ["Ag -0.01 0.00 0.00", "Ti -1.36 2.22 0.23", "Ti -2.68 4.66 0.05", "S -0.94 3.82 1.72", "S -2.74 2.64 -1.47", "Ti 2.68 -4.66 -0.05", "Ti 1.36 -2.21 -0.23", "S 2.74 -2.64 1.47", "S 0.94 -3.81 -1.71", "Ti 2.83 1.60 -0.05", "S 4.23 0.49 1.42", "S 2.46 -0.50 -1.29", "Ti 0.84 4.55 0.19", "S 2.57 3.39 1.45", "S 0.62 2.20 -0.99", "Ti 4.38 -1.51 0.03", "S 4.30 2.49 -1.45", "S -4.30 -2.49 1.45", "Ti -4.37 1.51 -0.03", "S -2.46 0.51 1.29", "S -4.23 -0.49 -1.42", "Ti -0.84 -4.55 -0.19", "Ti -2.83 -1.60 0.05", "S -0.62 -2.20 0.99", "S -2.57 -3.40 -1.45"]}, "run_times": ["relaxation with r²SCAN+rVV10 in our DFT code (3 atoms): 6 s on 8 vCPUs (AMD EPYC).", "starting structures, relaxed by the learned potential PET-MAD-S 1.6 (46 atoms): 52 s on 4 vCPUs (AMD EPYC).", "r²SCAN+rVV10 relaxations in our DFT code, with searches for lower electronic states, 19 runs (46 to 47 atoms): 158 to 451 s each on 16 vCPUs (AMD EPYC).", "a search for resting places and paths, by the learned potential PET-MAD-S 1.6 (47 atoms): 323 s on 8 vCPUs (AMD EPYC).", "r²SCAN+rVV10 climbing elastic band in our DFT code, with a search for lower electronic states at its top (47 atoms): 1,268 s on 16 vCPUs (AMD EPYC).", "single points in our DFT code, with searches for lower electronic states, by r²SCAN+rVV10, rev-vdW-DF2, RPBE, 4 runs (1 to 47 atoms): 34 to 1,013 s each on 16 vCPUs (AMD EPYC).", "HSE06+rVV10 single point in our DFT code, started from r²SCAN+rVV10's, with searches for lower electronic states, 4 runs (1 to 47 atoms): 17 to 67 s each on one H200.", "single points in our DFT code, with searches for lower electronic states, by r²SCAN+rVV10 (46 atoms): 283 s on 16 vCPUs (AMD EPYC).", "r²SCAN+rVV10 relaxation of the solid metal in our DFT code (1 atoms): 7 s on 8 vCPUs (AMD EPYC)."]}